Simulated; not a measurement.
{"formula": "C10H11BrO3", "space_group": "Cc", "property": "electric field gradients and quadrupole couplings", "method": {"name": "r²SCAN+rVV10", "program": "dft", "known_error": "In our tests on 74 crystals, 83 quadrupole couplings of various elements lay typically 10% from the measured ones, and within 25% four times in five, though small ones can be far off."}, "notes": ["The gradients are for atoms at rest. Vzz is the tensor's principal value of largest size. A coupling is the size of eQVzz/h, for the isotope's tabulated quadrupole moment Q (Stone, IAEA, INDC(NDS)-0833, 2021). A site's number counts its element's sites in the structure's order.", "Our tests had no ²H. Where water or a CH₃, NH₃ or NH₄ group turns, a measured coupling is an average, and can be far smaller.", "The remaining notes are on the crystal's structure and ground state.", "In a crystal of molecules, the gap in r²SCAN+rVV10 was typically 35 to 45% narrower than by G₀W₀ in our tests."], "caution": "Some of these results are doubtful; see the notes after them.", "values": {"sites": {"C1": {"Vzz_1e21_V_per_m2": 1.54, "asymmetry": 0.44}, "C2": {"Vzz_1e21_V_per_m2": 4.53, "asymmetry": 0.21}, "C3": {"Vzz_1e21_V_per_m2": -3.1, "asymmetry": 0.53}, "C4": {"Vzz_1e21_V_per_m2": 2.62, "asymmetry": 0.09}, "C5": {"Vzz_1e21_V_per_m2": 4.5, "asymmetry": 0.22}, "C6": {"Vzz_1e21_V_per_m2": 2.68, "asymmetry": 0.69}, "C7": {"Vzz_1e21_V_per_m2": 4.28, "asymmetry": 0.33}, "C8": {"Vzz_1e21_V_per_m2": 4.34, "asymmetry": 0.19}, "C9": {"Vzz_1e21_V_per_m2": 1.6, "asymmetry": 0.49}, "C10": {"Vzz_1e21_V_per_m2": -2.99, "asymmetry": 0.47}, "H1": {"Vzz_1e21_V_per_m2": 2.75, "asymmetry": 0.03, "isotope": "2H", "quadrupole_coupling_size_MHz": 0.19, "highest_NQR_line_MHz": 0.144}, "H2": {"Vzz_1e21_V_per_m2": 2.68, "asymmetry": 0.06, "isotope": "2H", "quadrupole_coupling_size_MHz": 0.185, "highest_NQR_line_MHz": 0.142}, "H3": {"Vzz_1e21_V_per_m2": 2.6, "asymmetry": 0.06, "isotope": "2H", "quadrupole_coupling_size_MHz": 0.18, "highest_NQR_line_MHz": 0.138}, "H4": {"Vzz_1e21_V_per_m2": 2.89, "asymmetry": 0.06, "isotope": "2H", "quadrupole_coupling_size_MHz": 0.2, "highest_NQR_line_MHz": 0.153}, "H5": {"Vzz_1e21_V_per_m2": 2.59, "asymmetry": 0.07, "isotope": "2H", "quadrupole_coupling_size_MHz": 0.179, "highest_NQR_line_MHz": 0.138}, "H6": {"Vzz_1e21_V_per_m2": 2.61, "asymmetry": 0.06, "isotope": "2H", "quadrupole_coupling_size_MHz": 0.18, "highest_NQR_line_MHz": 0.138}, "H7": {"Vzz_1e21_V_per_m2": 2.71, "asymmetry": 0.03, "isotope": "2H", "quadrupole_coupling_size_MHz": 0.187, "highest_NQR_line_MHz": 0.141}, "H8": {"Vzz_1e21_V_per_m2": 2.69, "asymmetry": 0.07, "isotope": "2H", "quadrupole_coupling_size_MHz": 0.186, "highest_NQR_line_MHz": 0.143}, "H9": {"Vzz_1e21_V_per_m2": 2.62, "asymmetry": 0.07, "isotope": "2H", "quadrupole_coupling_size_MHz": 0.181, "highest_NQR_line_MHz": 0.139}, "H10": {"Vzz_1e21_V_per_m2": 2.94, "asymmetry": 0.08, "isotope": "2H", "quadrupole_coupling_size_MHz": 0.203, "highest_NQR_line_MHz": 0.156}, "H11": {"Vzz_1e21_V_per_m2": 2.89, "asymmetry": 0.1, "isotope": "2H", "quadrupole_coupling_size_MHz": 0.2, "highest_NQR_line_MHz": 0.155}, "O1": {"Vzz_1e21_V_per_m2": 17.0, "asymmetry": 0.96, "isotope": "17O", "quadrupole_coupling_size_MHz": 10.5, "highest_NQR_line_MHz": 2.8}, "O2": {"Vzz_1e21_V_per_m2": 17.4, "asymmetry": 0.73, "isotope": "17O", "quadrupole_coupling_size_MHz": 10.8, "highest_NQR_line_MHz": 2.97}, "O3": {"Vzz_1e21_V_per_m2": 17.1, "asymmetry": 0.81, "isotope": "17O", "quadrupole_coupling_size_MHz": 10.6, "highest_NQR_line_MHz": 2.89}, "Br": {"Vzz_1e21_V_per_m2": 73.9, "asymmetry": 0.02, "Vzz_axis": "towards a neighbouring C", "isotope": "79Br", "quadrupole_coupling_size_MHz": 551, "highest_NQR_line_MHz": 276}}}, "structure": {"cell": {"a": 4.989, "b": 24.707, "c": 7.859, "beta": 105.74}, "sites": [["C", "4a", 0, 0.0836, 0], ["C", "4a", 0.0548, 0.2468, 0.5728], ["C", "4a", 0.0327, 0.1276, 0.1146], ["C", "4a", 0.135, 0.084, 0.8661], ["C", "4a", 0.1555, 0.3982, 0.9397], ["C", "4a", 0.1995, 0.1716, 0.095], ["C", "4a", 0.2532, 0.4129, 0.7802], ["C", "4a", 0.2976, 0.263, 0.1334], ["C", "4a", 0.3032, 0.1268, 0.8467], ["C", "4a", 0.3372, 0.1707, 0.9623], ["H", "4a", 0.0014, 0.3659, 0.9123], ["H", "4a", 0.112, 0.2107, 0.5109], ["H", "4a", 0.0768, 0.4201, 0.6649], ["H", "4a", 0.11, 0.0498, 0.7767], ["H", "4a", 0.1226, 0.2751, 0.0219], ["H", "4a", 0.2284, 0.2595, 0.683], ["H", "4a", 0.3281, 0.3885, 0.0539], ["H", "4a", 0.3331, 0.2936, 0.2368], ["H", "4a", 0.3847, 0.4491, 0.8066], ["H", "4a", 0.4143, 0.1267, 0.7459], ["H", "4a", 0.3679, 0.4501, 0.5117], ["O", "4a", 0.2223, 0.2143, 0.2087], ["O", "4a", 0.4128, 0.3677, 0.7502], ["O", "4a", 0.5037, 0.212, 0.9388], ["Br", "4a", 0.4719, 0.0385, 0.5062]], "relaxed_in": "r²SCAN+rVV10", "starting_structure": "a measured one from the Crystallography Open Database"}, "ground_state": {"method": "r²SCAN+rVV10", "program": "dft", "energy_above_hull_meV_per_atom": 249, "magnetic_order": "none"}, "notes_on_the_results": {"notes": ["Among the atoms of Br, Vzz lies along 2 different directions.", "By Löwdin's projections, Br's p orbital along the axis of Vzz holds 1.22 electrons, and the two across it 1.96 each on average. These counts move charge from anions to cations, so they compare only between sites with like neighbours, and to about 0.03 electron. In our tests such counts followed large changes of a gradient, but not always those of about 10%.", "Where the asymmetry is near 1, Vzz's sign and axis say little.", "The remaining notes are on the crystal's structure and ground state.", "Its volume ends 7% smaller than in the measured structure from which it began. The calculation leaves out thermal and zero-point expansion."]}, "run_times": {"this_property": ["r²SCAN+rVV10 single point with electric field gradients (50 atoms, 135 k-points): 35 s on 16 vCPUs (AMD EPYC).", "r²SCAN+rVV10 single point (50 atoms, 135 k-points): 62 s on 16 vCPUs (AMD EPYC).", "Together these used 26 vCPU-minutes."]}}